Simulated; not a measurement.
{"formula": "BiMoO4", "space_group": "Pnc2", "property": "piezoelectric response", "method": {"name": "r²SCAN+U (U = 2.7 eV on Mo), from the Berry phases and stresses of strained cells, the Born charges and the vibrations at Γ, at 0 K, with those charges from Berry phases, and with the electronic permittivity in HSE06, in its magnetic order and averaged over that order's domains", "program": "dft", "known_error": "In our tests of r²SCAN on three crystals like wurtzite, d₃₃ was 2 to 20% from the measured one, and a soft crystal's coefficients, or those whose electrons' and atoms' parts largely cancel, can be much further off; none of those tests was on a magnet."}, "notes": ["Perturbation theory here doesn't take r²SCAN with spin, so the electronic permittivity, on which k² and g rest in part, is HSE06's. In our tests HSE06's electronic permittivity was 5% below the measured one in MnO, and 7 to 25% below PBEsol+U's in four oxides.", "The coefficients are the independent ones of one structural domain, in Voigt's notation, with x along a and y in the plane of a and b. e is for a held strain, and d for a free crystal. Both change sign in the inverted crystal.", "The values leave out spin–orbit coupling.", "The remaining notes are on the crystal's structure and ground state.", "The gap in r²SCAN+U may be too narrow, but a U on Mo or W can also open a gap in a crystal that is really a metal.", "r²SCAN+U can choose the wrong magnetic order, or give one to a crystal that really has none.", "A U can give moments to a compound with one d electron that really has none, as it does the metal SrVO₃, and VO₂, whose ions really pair."], "caution": "The crystal's structure or ground state is in some doubt; see the notes after the results.", "structure": {"cell": {"a": 5.202, "b": 5.437, "c": 5.565}, "sites": [["Bi", "2a", 0, 0, 0], ["Mo", "2b", 0.5, 0, 0.442], ["O", "4c", 0.2126, 0.1602, 0.3287], ["O", "4c", 0.3231, 0.7165, 0.1565]], "relaxed_in": "r²SCAN+U (U = 2.7 eV on Mo)", "starting_structure": "a calculated one from the Alexandria database"}, "values": {"largest_longitudinal_e_C_per_m2": 3.94, "largest_longitudinal_d_pC_per_N": 45.0, "largest_shear_d_pC_per_N": 103, "size_of_hydrostatic_d_pC_per_N": 26.2, "largest_longitudinal_g_mV_m_per_N": 85.1, "largest_thickness_coupling_k2_percent": 25.2, "largest_shear_thickness_coupling_k2_percent": 35.1, "largest_clamped_film_e31f_C_per_m2": 2.54, "largest_harvesting_figure_GPa": 11.5, "e_C_per_m2": {"e15": 2.65, "e24": 2.75, "e31": 2.14, "e32": 2.62, "e33": 3.02}, "d_pC_per_N": {"d15": 103, "d24": 86.7, "d31": 2.4, "d32": 3.4, "d33": 20.5}, "elastic_constants_GPa": {"C11": 226, "C12": 121, "C13": 58.3, "C22": 207, "C23": 79.5, "C33": 127, "C44": 31.7, "C55": 25.8, "C66": 81.1}}, "ground_state": {"method": "r²SCAN+U", "program": "dft", "energy_above_hull_meV_per_atom": 75, "magnetic_order": "antiferromagnetic"}, "notes_on_the_results": {"notes": ["The longitudinal e is largest in size along (x, y, z) = (0.00, 0.69, 0.73), at +3.94 C/m². Of that, −0.12 comes from the electrons with the atoms held, and +4.06 from the atoms' shifts.", "A plate's most nearly longitudinal thickness vibration has a coupling k² of up to 25.2%, with the plate's normal along (x, y, z) = (0.43, 0.00, 0.90). Along it, the static permittivity with the cell held is 32.4, and the stiffness against stretching is 126 GPa. A shear thickness vibration's k² is up to 35.1%, with the normal along a. Its motion is along (x, y, z) = (0.00, 0.00, 1.00), with an e of 2.65 C/m² in size and a stiffness at zero field of 25.8 GPa. The static permittivity along that normal is 56.7.", "In a film that its substrate holds in the plane, the transverse coefficient e₃₁,f, which is the charge on its faces for a stretch in the plane, is up to 2.54 C/m² in size, with the film's normal along (x, y, z) = (0.86, 0.00, 0.51). With that normal, e₃₁,f is −2.54 C/m² for a stretch along (x, y, z) = (−0.51, 0.00, 0.86), against −0.88 for one across that. Of the −2.54, −0.20 comes from the electrons with the atoms held, and −2.34 from the atoms' shifts, which follow the vibration at 63 cm⁻¹ (78% Bi and 13% Mo, by kinetic energy). The harvesting figure e₃₁,f²/ε is up to 11.5 GPa, with the normal along (x, y, z) = (0.81, 0.00, 0.59), where e₃₁,f is 2.49 C/m² in size and the film's relative permittivity is 60.9.", "In size, the largest longitudinal d is 45.0 pC/N, along (x, y, z) = (0.77, 0.00, 0.64). The largest voltage coefficient g of a plate with electrodes on its faces, which is d over the free crystal's permittivity, both along its normal, is 85.1 mV m/N, along (x, y, z) = (0.58, 0.00, 0.82). The largest shear coefficient of any cut is 103 pC/N in size, with the field along a, and the shear in a plane that contains the field. The hydrostatic coefficient, which is the polarisation that an equal pressure on all sides gives, is 26.2 pC/N in size. For a field along the polar axis, in whichever sense gives the larger result, the least of the three principal strain coefficients is 2.3 pC/N, so the crystal swells in every direction.", "For comparison, the crystal was relaxed again and calculated wholly in PBEsol, with a U of 4.38 eV on Mo. Its volume there is 1.7% smaller. Its gap on the k-mesh is then 0.96 eV. That gives a largest longitudinal e of 4.00 C/m² and d of 54.0 pC/N. That relaxation, and any run in PBEsol with phonons or Berry phases, count in this record's times, but not in its values.", "The remaining notes are on the crystal's structure and ground state.", "In its magnetic order, a distortion strains the crystal by up to 0.2% and shifts atoms by up to 0.01 Å, which is averaged out in the structure that is given."]}, "run_times": {"this_property": ["r²SCAN+U finite-difference Γ-point phonons with their ground state, 2 runs (24 atoms, spin-polarised): 7.5 min (64 k-points) and 83 min (294 k-points) on 16 vCPUs.", "r²SCAN+U single point with Berry-phase polarisation, 46 runs (24 atoms, spin-polarised): from 18 s (126 k-points) to 2.9 min (196 k-points) on 16 vCPUs, summing to 62 min.", "HSE06 single point (24 atoms, 24 k-points, spin-polarised): 3.6 min on 16 vCPUs (AMD EPYC).", "HSE06 DFPT permittivity and Born charges with their ground state (24 atoms, 24 k-points, further k-points of its own for the field's response, spin-polarised): 6.5 min on 32 vCPUs (AMD EPYC).", "PBEsol+U single point, 4 runs (24 atoms, spin-polarised): from 13 s (16 k-points, light settings) to 26 s (36 k-points) on 4 vCPUs (AMD EPYC), summing to 75 s.", "PBEsol+U single point (24 atoms, 128 k-points, spin-polarised): 31 s on 16 vCPUs (AMD EPYC).", "PBEsol+U search for the lowest filling of the orbitals, 2 runs (24 atoms, 8 k-points, spin-polarised, light settings): 18 to 72 s each on 4 vCPUs (AMD EPYC).", "PBEsol+U relaxation (24 atoms, 64 k-points, spin-polarised, 7 steps): 31 s on 16 vCPUs (AMD EPYC).", "PBEsol+U single point with band energies, 2 runs (24 atoms, 128 k-points, spin-polarised): 27 s (bands at 30 k-points) and 63 s (bands at 149 k-points) on 16 vCPUs (AMD EPYC).", "PBEsol+U DFPT Γ-point phonons, permittivity and Born charges with their ground state (24 atoms, 72 k-points, further k-points of its own for the field's response, spin-polarised): 5.7 min on 16 vCPUs (Intel Xeon).", "PBEsol+U DFPT Γ-point phonons with their ground state (24 atoms, 294 k-points, spin-polarised): 24 min on 16 vCPUs (Intel Xeon).", "PBEsol+U single point with Berry-phase polarisation, 9 runs (24 atoms, 126 k-points, spin-polarised): 18 to 48 s each on 16 vCPUs (Intel Xeon), summing to 4.5 min.", "Together these used 55 vCPU-hours."]}}